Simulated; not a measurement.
{"formula": "RbNbNiS3", "space_group": "P2_1/m", "property": "band gap", "method": {"name": "HSE06, without phonons or spin–orbit coupling", "program": "dft", "known_error": "In our tests HSE06 closed several narrow gaps, of up to 0.3 eV, and an optical one of 0.75 eV. A zero can also be false where the real crystal has a lower symmetry."}, "notes": ["The calculation keeps the crystal's symmetry, so it could miss a gap that needs orbitals or charges to order, or atoms to pair."], "caution": "The crystal's structure or ground state is in some doubt; see the notes after the results.", "structure": {"cell": {"a": 8.667, "b": 3.562, "c": 9.335, "beta": 116}, "sites": [["Rb", "2e", 0.2619, 0.25, 0.2432], ["Ni", "2e", 0.4096, 0.25, 0.8896], ["Nb", "2e", 0.7987, 0.25, 0.3265], ["S", "2e", 0.3818, 0.25, 0.641], ["S", "2e", 0.7056, 0.25, 0.0456], ["S", "2e", 0.9757, 0.25, 0.6383]], "relaxed_in": "r²SCAN", "starting_structure": "a calculated one from the Open Quantum Materials Database"}, "values": {"band_gap_eV": 0.0}, "ground_state": {"method": "r²SCAN", "program": "dft", "energy_above_hull_meV_per_atom": 1, "band_gap_eV": 0.0, "magnetic_order": "none"}, "notes_on_the_results": {"notes": ["The bands touch, cross or nearly do, so any gap is under 0.05 eV.", "The band edges aren't followed once the gap has closed, so how far the bands overlap or have crossed is unknown.", "The remaining notes are on the crystal's structure and ground state.", "The ground state's bands, in r²SCAN, touch or overlap only slightly, and that functional can close a real gap."]}, "run_times": {"this_property": ["HSE06 single point with band energies, 4 runs (12 atoms, 72 k-points): from 29 s (bands at 11 k-points) to 61 s (bands at 21 k-points) on 16 vCPUs, summing to 2.8 min.", "HSE06 single point (12 atoms, 72 k-points): 32 s on 16 vCPUs (Intel Xeon).", "Together these used 53 vCPU-minutes."]}}